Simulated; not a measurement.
{"formula": "CaPdSn", "space_group": "Pnma", "property": "vacancy", "of": {"defect": "Ca vacancy", "charge": 0}, "method": {"name": "r²SCAN supercell, relaxed in a fixed cell", "program": "dft", "known_error": "In 25 pure metals the vacancy's energy was 0.3 eV from the measured one on average and up to 1.1 eV off; no alloy or metallic compound was checked, and of magnetic compounds only two oxides, whose O vacancies were 0.3 and 0.9 eV too high."}, "notes": ["It is in a supercell of 48 atoms that repeats every 10.8 Å.", "In the compound the chemical potential of Ca is at most its element's, and wherever it is lower, the vacancy costs less by as much.", "The values leave out spin–orbit coupling."], "caution": "The crystal's structure or ground state is in some doubt; see the notes after the results.", "values": {"formation_energy_with_its_atom_put_in_its_element_eV": 2.79, "the_same_with_no_atom_moved_eV": 2.98, "element_as": "fcc Ca (space group Fm-3m)", "change_of_net_moment_muB": 0.0}, "structure": {"cell": {"a": 7.36, "b": 4.637, "c": 7.967}, "sites": [["Ca", "4c", 0.0192, 0.25, 0.1884], ["Pd", "4c", 0.2933, 0.25, 0.8961], ["Sn", "4c", 0.1699, 0.25, 0.575]], "relaxed_in": "r²SCAN", "starting_structure": "a calculated one from the Materials Project"}, "ground_state": {"method": "r²SCAN", "program": "dft", "energy_above_hull_meV_per_atom": 0, "magnetic_order": "none"}, "notes_on_the_results": {"notes": ["Relaxing moves the nearest atoms: 5 Pd by 0.06 Å outwards on average; 6 Sn by between 0.20 Å inwards and 0.02 Å outwards.", "A learned potential (PET-OMat) gave DFT its first guess, and found no other low minimum by pushing the atoms around this vacancy.", "The remaining notes are on the crystal's structure and ground state.", "Learned potentials relaxed some other structures of this formula and put them higher, and DFT didn't calculate them, so one may still be lower."]}, "run_times": {"this_property": ["The learned potential PET-OMat, relaxations of a supercell with a vacancy (47 atoms, 1 defect position): 27 s on 16 vCPUs (AMD EPYC).", "r²SCAN relaxation in a fixed cell, 2 runs (16 k-points, 4 steps): 46 s (47 atoms) and 77 s (48 atoms) on 16 vCPUs.", "r²SCAN single point, 4 runs (47 atoms): from 33 s (16 k-points) to 4.3 min (128 k-points) on 16 vCPUs (Intel Xeon), summing to 7.7 min.", "r²SCAN single point, 2 runs (12 atoms): 12 s (64 k-points) and 37 s (512 k-points) on 4 vCPUs (Intel Xeon).", "Together these used 2.8 vCPU-hours.", "Its runs, timed or not, include those on the perfect crystal, but not any shared ones behind its element's energy."]}}